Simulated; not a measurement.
{"formula": "K2CuNbSe4", "space_group": "Fddd", "property": "spin–orbit splittings at the band edges", "method": {"name": "r²SCAN with spin–orbit coupling", "program": "dft", "known_error": "In our tests on 11 semiconductors with no atom heavier than tellurium, r²SCAN's split-off energies were typically 5% under the measured ones (in Carrier and Wei, arXiv:cond-mat/0403409), while its gaps are usually too narrow, and its spin splittings have had only one test against measurement (Sakano et al., arXiv:1205.3005)."}, "notes": ["The bands, and so the gap, were made self-consistent with spin–orbit coupling, with no atom moved.", "The crystal has an inversion, which with time reversal keeps every level twofold, so no band's spins are split.", "Coordinates of k are in the reciprocal axes of the conventional cell.", "The remaining notes are on the crystal's structure and ground state.", "r²SCAN+rVV10 puts Cu's and Ag's filled d levels too high, so such a compound's gap is typically 0.6 to 1.1 eV too narrow, and can close."], "values": {"r²SCAN_gap_without_the_coupling_eV": 1.87, "r²SCAN_gap_with_the_coupling_eV": 1.84, "valence_top_at": "near k = (0.52, 0.02, 0.94)", "conduction_bottom_at": "near k = (0, 0, 0.67)", "valence_spin_splitting_meV": 0, "valence_spin_splitting_coefficient_α_eV_Å": 0, "conduction_spin_splitting_meV": 0, "conduction_spin_splitting_coefficient_α_eV_Å": 0}, "structure": {"origin_choice": 2, "cell": {"a": 5.709, "b": 13.387, "c": 23.793}, "sites": [["K", "16g", 0.125, 0.125, 0.4451], ["Cu", "8a", 0.125, 0.125, 0.125], ["Nb", "8b", 0.125, 0.125, 0.625], ["Se", "32h", 0.1213, 0.2707, 0.9327]], "relaxed_in": "r²SCAN+rVV10", "starting_structure": "a calculated one from the Materials Project"}, "ground_state": {"method": "r²SCAN+rVV10", "program": "dft", "energy_above_hull_meV_per_atom": 0, "magnetic_order": "none"}, "notes_on_the_results": {"notes": ["Without the coupling, neither edge is a threefold level that lies clear of the other bands, so no split-off energy is given."]}, "run_times": {"this_property": ["r²SCAN single point, 2 runs (16 atoms): 14 s (20 k-points) and 34 s (120 k-points) on 4 vCPUs (AMD EPYC).", "r²SCAN single point with band energies (16 atoms, 20 k-points, bands at 64 k-points): 18 s on 16 vCPUs (AMD EPYC).", "r²SCAN single point with band energies (16 atoms, 20 k-points, bands at 19 k-points): 21 s on 4 vCPUs (AMD EPYC).", "r²SCAN+SOC single point with band energies (16 atoms, 20 k-points, with a search for the band edges over many further k-points): 41 s on 16 vCPUs (AMD EPYC).", "Together these used 20 vCPU-minutes."]}}